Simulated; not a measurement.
{"formula": "LaPtO3", "space_group": "P2_1/m", "property": "Bader charges", "method": {"name": "r²SCAN, with Bader's analysis of the density", "program": "our DFT code", "known_error": "In our tests on over 100 crystals, our DFT code's and VASP's mean charges of an element differed by 0.01 e in the median, and by about 0.3 e at most, in perchlorates, where our DFT code's match a calculation with all the electrons."}, "notes": ["Sites are numbered by element in the order of the structure's list, and are given only where an element's atoms differ by 0.05 e or more.", "A Bader charge is not an oxidation state: in a salt it's usually smaller, and in an alloy it also counts how the atoms share the space.", "Our own script averages the atoms' charges, and gives any maximum of the density on a bond between two like atoms of a non-metal or metalloid to those atoms.", "Electrons between the atoms, as in an electride, count as an atom's unless the density has a maximum there.", "The values leave out spin–orbit coupling.", "The remaining notes are on the crystal's structure and ground state.", "Without a U, r²SCAN can turn an insulating oxide or halide with moments into a metal.", "The magnetic orders were compared without spin–orbit coupling, which is strong on Pt, and can change which is lowest.", "r²SCAN can give a metal moments that are too large, or that the real one lacks, and can choose the wrong order."], "caution": "The crystal's structure or ground state is in some doubt; see the notes after the results.", "structure": {"cell": {"a": 3.819, "b": 6.976, "c": 5.455, "beta": 92.09}, "sites": [["La", "2e", 0.2745, 0.25, 0.5201], ["Pt", "2a", 0, 0, 0], ["O", "2e", 0.8556, 0.25, 0.144], ["O", "4f", 0.2329, 0.5572, 0.3169]], "relaxed_in": "r²SCAN", "starting_structure": "a calculated one from the Alexandria database"}, "values": {"mean_charges_e": {"La": 2.17, "Pt": 1.09, "O": -1.08}, "charges_of_unlike_sites_e": {"O1": -0.99, "O2": -1.13}, "mean_basin_volumes_Å3": {"La": 17.7, "Pt": 18.5, "O": 12.1}}, "ground_state": {"method": "r²SCAN", "program": "our DFT code", "energy_above_hull_meV_per_atom": 102, "magnetic_order": "ferromagnetic", "kind_of_order_is_decided_in_this_method": false}, "notes_on_the_results": {"notes": ["The remaining notes are on the crystal's structure and ground state.", "Another structure of this formula, one from Alexandria in space group Pbcm, lies 48 meV per atom below the crystal.", "The magnetic order is undecided, since the lowest states are too close to rank with confidence.", "Spin–orbit coupling takes the ground state's density of states at the Fermi level from 0.23 to 0.37 per eV per atom."]}, "run_times": {"this_property": ["Our DFT code, r²SCAN single point with Bader charges (10 atoms, 720 k-points, spin-polarised): 37 s on 16 vCPUs (AMD EPYC)."]}}